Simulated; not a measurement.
{"formula": "Eu2IBr3", "space_group": "P6_3mc", "property": "relaxed structure and formation energy", "method": {"name": "r²SCAN+rVV10", "program": "our DFT code", "known_error": "On layered crystals in our tests, it missed measured formation enthalpies by 0.08 eV per atom and volumes by 1.9% on average. Its competing phases and elements may have used any of our builds. Put on one zero, their energies agreed within 0.13 meV per atom in nine of ten, but about one magnetic run in fifty ended in another state."}, "notes": ["The values with spin–orbit coupling rest on a further run, with no atom moved and the spins started along c. All the others leave it out. In our tests on six compounds, our DFT code and VASP differed by 0.01 eV per atom on average in the coupling's effect on the formation energy.", "The hull is built from a list of measured and predicted phases of these elements, in the same method. Most of those were relaxed by a learned potential and then loosely by DFT, which in a few left the potential's cell as it was.", "A label such as Eu1 counts that element's sites, in the structure's order.", "Our list of phases has no other structure of this formula, so none was compared.", "r²SCAN can make the volume of a compound of divalent Eu 5% too small.", "With spin–orbit coupling a gap in r²SCAN+rVV10 is usually too narrow, so it needn't be nearer the real one than the gap without.", "r²SCAN+rVV10 can choose the wrong magnetic order, or give one to a crystal that really has none."], "caution": "Some of these results are doubtful; see the notes after them.", "values": {"formation_energy_eV_per_atom": -2.16, "energy_above_hull_meV_per_atom": 66, "cohesive_energy_eV_per_atom": 3.94, "band_gap_eV": 1.08, "gap_is_direct": false, "least_direct_gap_eV": 1.13, "density_g_per_cm3": 5.0, "volume_Å3_per_atom": 37.1, "magnetic_order": "ferromagnetic", "kind_of_order_is_decided_in_this_method": false, "net_moment_μB_per_formula_unit": 14.0, "formation_energy_with_spin_orbit_eV_per_atom": -2.148, "band_gap_with_spin_orbit_eV": 0.83, "dimensions_of_bonding": 2, "is_polar": true, "nearest_neighbours_Å": {"Eu–Br": 3.01, "Eu–I": 3.23}, "neighbours": {"Eu1": "3 Br at 3.01 Å and 3 I at 3.23 Å [EuBr₃I₃ octahedron, angles 87 to 97°]", "Eu2": "6 Br (3 at 3.02 and 3 at 3.04 Å) [EuBr₆ octahedron, angles 84 to 97°]", "I": "3 Eu at 3.23 Å", "Br1": "3 Eu at 3.02 Å", "Br2": "3 Eu at 3.01 Å", "Br3": "3 Eu at 3.04 Å"}, "lowest_mixture_of_other_formulas": [{"formula": "EuBr2", "space_group": "P4/n", "share_of_atoms": 0.5, "formation_energy_eV_per_atom": -2.329, "structure_is_from": "the Materials Project"}, {"formula": "EuIBr", "space_group": "Pnma", "share_of_atoms": 0.5, "formation_energy_eV_per_atom": -2.123, "structure_is_from": "the Materials Project"}], "energy_above_that_mixture_meV_per_atom": 66}, "structure": {"cell": {"a": 4.516, "c": 25.201}, "sites": [["Eu", "2b", "1/3", "2/3", 0], ["Eu", "2b", "1/3", "2/3", 0.263], ["I", "2b", "1/3", "2/3", 0.5756], ["Br", "2a", 0, 0, 0.2022], ["Br", "2a", 0, 0, 0.4402], ["Br", "2b", "1/3", "2/3", 0.8248]], "relaxed_in": "r²SCAN+rVV10", "before_relaxation": {"source": "a calculated one from the Open Quantum Materials Database", "space_group": "P6_3mc", "cell": {"a": 4.49, "c": 26.757}, "sites": [["Eu", "2b", "1/3", "2/3", 0], ["Eu", "2b", "1/3", "2/3", 0.2561], ["I", "2b", "1/3", "2/3", 0.5707], ["Br", "2a", 0, 0, 0.1994], ["Br", "2a", 0, 0, 0.4438], ["Br", "2b", "1/3", "2/3", 0.8136]]}}, "notes_on_the_results": {"notes": ["DFT reaches this structure both by itself and after a learned potential has taken the relaxation's first steps. No distortion of lower symmetry was looked for, except any that an order of spins or orbitals brings, so the crystal may be unstable against one.", "The lowest orders that were compared lie within 1 meV per magnetic atom of each other, so in this method the crystal would order only below about 10 K, if at all, unless other pairs of spins couple more strongly.", "Through its 3 I and 3 Br, Eu1 shares edges with 6 Eu. Through its 6 Br, Eu2 shares edges with 6 Eu.", "The strongest bonds, judged by their lengths, form layers, and the shortest contact between those is Br–Br at 3.91 Å.", "The formation energy is relative to distorted bcc Eu (antiferromagnetic in r²SCAN+rVV10), solid I₂ and solid Br₂.", "The magnetic order is undecided, since the lowest states are too close to rank with confidence.", "The gap depends on the order: in r²SCAN+rVV10 and on the same k-points, another state, with opposed spins and no net moment, has a gap that is 0.05 eV wider.", "The band gap is indirect, from Γ to M. Both edges of the gap belong to the majority spin. The least direct gap within one spin lies at M. r²SCAN puts europium's filled 4f states too high, so the real gap may be much wider than r²SCAN's."]}, "run_times": {"relaxation_and_ground_state": ["The learned potential PET-OMat, first guess at the structure, which DFT may not use (12 atoms): 11 s on 4 vCPUs (Intel Xeon).", "Our DFT code, r²SCAN+rVV10 single point, 9 runs (12 atoms, spin-polarised): from 12 s to 42 s (both of those: 25 k-points, light settings) on 4 vCPUs, summing to 4.0 min.", "Our DFT code, r²SCAN+rVV10 single point, 4 runs (24 atoms, 18 k-points, spin-polarised, light settings): 12 to 36 s each on 16 vCPUs, summing to 87 s.", "Our DFT code, r²SCAN+rVV10 relaxation, 9 runs (12 atoms, spin-polarised): from 7 s (25 k-points, 2 steps) to 35 s (128 k-points, 2 steps) on 16 vCPUs, summing to 2.5 min.", "Our DFT code, r²SCAN+rVV10 single point with band energies, 4 runs (12 atoms, 128 k-points, spin-polarised): from 15 s to 43 s (both of those: bands at 19 k-points) on 16 vCPUs, summing to 2.0 min.", "Our DFT code, r²SCAN+rVV10 single point with band energies (12 atoms, 25 k-points, bands at 9 k-points, spin-polarised): 71 s on 4 vCPUs (Intel Xeon).", "Our DFT code, r²SCAN+rVV10+SOC single point with band energies, 2 runs (12 atoms, 25 k-points): 12 s (with a search for the band edges over many further k-points) and 28 s (bands at 9 k-points) on 16 vCPUs.", "Together these used 2.1 vCPU-hours."]}}